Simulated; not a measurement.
{"formula": "K2CdAu4S4", "space_group": "Ibam", "property": "refractive index and optical absorption", "method": {"name": "r²SCAN by independent particles, moved to HSE06's gap, without excitons, local fields, phonons or spin–orbit coupling", "program": "dft", "known_error": "In our tests on 54 crystals with direct gaps over 1.2 eV, it missed the refractive index measured below the gap by 3% on average, while Abbe numbers were about a quarter too high, and absorption near the edge was often only half the measured."}, "notes": ["If p, d or f levels of Au form a band edge, spin–orbit coupling mixes them, which can brighten a weak or forbidden transition, though not one that parity forbids, and can shrink the spread between polarisations.", "The onsets share the error of HSE06's gap. In our tests on 150 semiconductors to which it gave 1 to 4 eV, HSE06 missed the measured gap by 0.3 eV on average, and was up to about 1 eV too narrow in ionic ones.", "The remaining notes are on the crystal's structure and ground state.", "The gap in r²SCAN is typically 20 to 30% too narrow, by our tests.", "With spin–orbit coupling a gap in r²SCAN is usually too narrow, so it needn't be nearer the real one than the gap without."], "caution": "Some of these results are doubtful; see the notes after them.", "values": {"refractive_index_at_long_wavelengths": 2.38, "electronic_permittivity": 5.67, "refractive_index_at_589_nm": 2.53, "refractive_index_at_589_nm_by_polarisation": {"along a": 2.59, "along b": 2.52, "along c": 2.47}, "birefringence_at_long_wavelengths": 0.093, "birefringence_at_589_nm": 0.118, "abbe_number": 12, "onset_of_direct_absorption_at_1_per_μm_eV": 3.44, "onset_above_band_gap_eV": 0.6, "onset_of_direct_absorption_at_10_per_μm_eV": 3.67, "direct_absorption_at_589_nm_per_μm": 0, "efficiency_of_an_ideal_solar_cell_0.5_μm_thick_by_direct_absorption_percent": 1.5}, "structure": {"cell": {"a": 7.027, "b": 10.628, "c": 14.737}, "sites": [["K", "8j", 0.1632, 0.152, 0], ["Cd", "4a", 0, 0, 0.25], ["Au", "8e", 0.25, 0.25, 0.25], ["Au", "8i", 0, 0.5, 0.1363], ["S", "16k", 0.2177, 0.1117, 0.3703]], "relaxed_in": "r²SCAN", "starting_structure": "a measured one from the Crystallography Open Database"}, "ground_state": {"method": "r²SCAN", "program": "dft", "energy_above_hull_meV_per_atom": 0, "magnetic_order": "none"}, "notes_on_the_results": {"notes": ["Every transition is moved up by 0.55 eV, which makes the least direct gap 3.02 eV, as in HSE06. The band gap in HSE06 is 2.84 eV, and without phonons nothing is absorbed between the two.", "The transition across r²SCAN's least direct gap, at Γ, is forbidden or nearly so: its Kane energy 2|p|²/m is under 0.01 eV. The first transition at that point whose mean Kane energy is 1 eV or more lies 0.72 eV higher.", "Direct absorption that is under 1 per μm, but can still matter in a thick piece, begins at the least direct gap of 3.02 eV.", "Some polarisation reaches 1 per μm at 3.36 eV, and at 3.62 eV all of them do, a spread of 0.26 eV. By axis, it is first reached at 3.45 eV along a, 3.62 eV along b and 3.36 eV along c.", "Up to 10 eV, the mean ε₂, smoothed by 0.1 eV, has a peak of 8.4 at 4.9 eV.", "Sunlight (AM1.5G) offers 2.8 mA/cm² above the band gap of 2.84 eV, of which a film 500 nm thick on a mirror, with no reflection at its front, absorbs 0.7 by direct transitions. With only the radiative loss of a perfect absorber with that gap, a film's efficiency would be 1.5%.", "Spin–orbit coupling, which is left out, narrows the least direct gap by 0.14 eV, and may move the onsets by as much.", "The remaining notes are on the crystal's structure and ground state.", "The ground state's band edges weren't searched for again with spin–orbit coupling, so its gap with that may be too wide."]}, "run_times": {"this_property": ["HSE06 single point (22 atoms, 32 k-points): 26 s on 32 vCPUs (AMD EPYC).", "r²SCAN single point with independent-particle optics (22 atoms, 32 k-points, 16-point k-mesh for the optics, 238 bands, k·p interpolation between the k-points): 2.9 min on 4 vCPUs (AMD EPYC).", "r²SCAN single point with independent-particle optics (22 atoms, 32 k-points, 1 k-point for the optics, 39 empty bands): 39 s on 4 vCPUs (AMD EPYC).", "Together these used 28 vCPU-minutes."]}}